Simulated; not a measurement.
{"formula": "Cu5ZnO8", "space_group": "F-43m", "property": "Bader charges", "method": {"name": "r²SCAN, with Bader's analysis of the density", "program": "our DFT code", "known_error": "In our tests on over 100 crystals, our DFT code's and VASP's mean charges of an element differed by 0.01 e in the median, and by about 0.3 e at most, in perchlorates, where our DFT code's match a calculation with all the electrons."}, "notes": ["Sites are numbered by element in the order of the structure's list, and are given only where an element's atoms differ by 0.05 e or more.", "A Bader charge is not an oxidation state: in a salt it's usually smaller, and in an alloy it also counts how the atoms share the space.", "Our own script averages the atoms' charges, and gives any maximum of the density on a bond between two like atoms of a non-metal or metalloid to those atoms.", "The remaining notes are on the crystal's structure and ground state.", "r²SCAN can choose the wrong magnetic order, or give one to a crystal that really has none."], "caution": "The crystal's structure or ground state is in some doubt; see the notes after the results.", "structure": {"cell": {"a": 8.244}, "sites": [["Cu", "4a", 0, 0, 0], ["Cu", "16e", 0.6246, 0.6246, 0.6246], ["Zn", "4c", 0.25, 0.25, 0.25], ["O", "16e", 0.3858, 0.3858, 0.3858], ["O", "16e", 0.8652, 0.8652, 0.8652]], "relaxed_in": "r²SCAN", "starting_structure": "a calculated one from the Alexandria database"}, "values": {"mean_charges_e": {"Cu": 1.39, "Zn": 1.36, "O": -1.04}, "charges_of_unlike_sites_e": {"Cu1": 1.22, "Cu2": 1.44}, "mean_basin_volumes_Å3": {"Cu": 8.1, "Zn": 10.4, "O": 11.1}}, "ground_state": {"method": "r²SCAN", "program": "our DFT code", "energy_above_hull_meV_per_atom": 21, "magnetic_order": "antiferromagnetic"}, "notes_on_the_results": {"notes": ["The remaining notes are on the crystal's structure and ground state.", "In its magnetic order, a distortion strains the crystal by up to 2.3% and shifts atoms by up to 0.04 Å, which is averaged out in the structure that is given.", "Without a U, the gap in r²SCAN of a compound with moments on an open d shell can be several times too narrow."]}, "run_times": {"this_property": ["Our DFT code, r²SCAN single point with Bader charges (28 atoms, 150 k-points, spin-polarised): 64 s on 16 vCPUs (AMD EPYC)."]}}